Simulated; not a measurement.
{"formula": "ZnBeTe2", "space_group": "Pmn2_1", "property": "orbital make-up of the electronic states", "method": {"name": "r²SCAN+rVV10, with Löwdin's projections of the states", "program": "our DFT code", "known_error": "In our tests on 61 crystals, our DFT code and VASP agreed within 0.05 eV on a centre and 1 point on a share nine times in ten, but another choice of orbitals often changes a share by 10 to 60% of itself, and typically moves a centre by 0.1 eV, or by 0.3 for an early metal's d and 0.7 for a metal's p."}, "notes": ["Our DFT code projects the states on free atoms' orbitals, made orthogonal by Löwdin's method, and our own script averages over energy, so counts and shares are approximate.", "A shell's centre is the mean energy of the middle 80% of its filled states, over all its element's atoms, and its marks are the means around their 10% and 90% points. Its count includes its share of the bonds, so a formally empty shell has one too.", "In our tests against measurement (in arXiv:1505.05245 and arXiv:2007.11150), r²SCAN put the d states of Zn and Cd 1.6 to 3.2 eV too high.", "Energies are from the valence-band top, and states are counted down to −17 eV. A shell may have gaps between its marks, so its centre is a mean and needn't be a level. Weight in a distant band can pull a mark far out, and the centre too.", "The shares of the highest filled and the lowest empty state are means over any states that are degenerate with them. Those within 0.3 eV can differ, since a flatter band nearby can outweigh that state.", "These states are calculated without spin–orbit coupling, which would split Te 5p.", "The remaining notes are on the crystal's structure and ground state.", "The gap in r²SCAN+rVV10 is typically 20 to 30% too narrow, by our tests.", "With spin–orbit coupling a gap in r²SCAN+rVV10 is usually too narrow, so it needn't be nearer the real one than the gap without."], "caution": "Some of these results are doubtful; see the notes after them.", "values": {"filled_shells": {"Zn 3d": {"electrons_per_atom": 10.0, "centre_eV": -7.12, "lower_mark_eV": -7.2, "upper_mark_eV": -6.9}, "Te 5s": {"electrons_per_atom": 1.6, "centre_eV": -11.43, "lower_mark_eV": -12.1, "upper_mark_eV": -8.5}, "Te 5p": {"electrons_per_atom": 4.6, "centre_eV": -2.84, "lower_mark_eV": -5.3, "upper_mark_eV": -1.1}}, "shares_within_0.3_eV_of_the_valence_band_top_percent": {"Te 5p": 92, "Zn 3d": 3, "the rest": 5}, "shares_within_0.3_eV_of_the_conduction_band_bottom_percent": {"Te 5p": 16, "Te 5s": 8, "the rest": 75}, "shares_of_the_highest_filled_state_percent": {"Te 5p": 94, "Zn 3d": 3, "the rest": 2}, "shares_of_the_lowest_empty_state_percent": {"Te 5p": 18, "Te 5s": 7, "the rest": 75}}, "structure": {"cell": {"a": 4.121, "b": 7.19, "c": 6.796}, "sites": [["Zn", "2a", 0, 0.0901, 0], ["Be", "2a", 0, 0.4222, 0.4972], ["Te", "2a", 0, 0.1013, 0.3837], ["Te", "2a", 0, 0.4316, 0.8623]], "relaxed_in": "r²SCAN+rVV10", "starting_structure": "a calculated one from the Alexandria database"}, "ground_state": {"method": "r²SCAN+rVV10", "program": "our DFT code", "energy_above_hull_meV_per_atom": 24, "magnetic_order": "none"}, "notes_on_the_results": {"notes": ["The rest of the states lies in shells that aren't named, such as most elements' outer s, or in no orbital, as between the atoms. At the conduction-band bottom it is so large that the named shells are a poor description. Most metals' empty p shells aren't projected on, so their neighbours' counts and shares take in part of that weight."]}, "run_times": {"this_property": ["Our DFT code, r²SCAN+rVV10 single point with density of states (8 atoms, 96 k-points, 896-point k-mesh for the density of states): 22 s on 16 vCPUs (AMD EPYC)."]}}